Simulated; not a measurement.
{"formula": "NiRhTe4", "space_group": "C2/m", "property": "plasma frequency and Fermi velocity", "method": {"name": "r²SCAN+rVV10", "program": "The DFT code and BoltzTraP2 26.3.1", "known_error": "In our tests on 28 metals, its plasma frequencies missed the measured ones by 13% in the median and were mostly too high, most of all in the magnets Fe and FeSn, at 1.7 and 2.6 times the measured."}, "notes": ["BoltzTraP2 interpolated the bands from 3302 irreducible k-points. The sums over the Fermi surface are at 300 K, without spin–orbit coupling. The plasma frequency is Drude's, unscreened. All electrons are taken to have one mean free path λ, which isn't calculated. Correlations that make electrons heavier are left out."], "structure": {"cell": {"a": 12.647, "b": 3.91, "c": 6.781, "beta": 122.86}, "sites": [["Ni", "2a", 0, 0, 0], ["Rh", "2d", 0, 0.5, 0.5], ["Te", "4i", 0.1253, 0, 0.4552], ["Te", "4i", 0.3786, 0, 0.0381]], "relaxed_in": "r²SCAN+rVV10", "starting_structure": "a calculated one, made by putting other elements into a structure from the Materials Project or the Crystallography Open Database and relaxing it with the learned potential PET-OMat"}, "values": {"plasma_frequency_eV": 4.17, "rms_fermi_velocity_1e5_m_per_s": 6.71, "resistivity_times_mean_free_path_1e-16_ohm_m2": 20.5, "lowest_plasma_frequency_eV": 3.31, "highest_plasma_frequency_eV": 4.61, "resistivity_times_mean_free_path_along_best_axis_1e-16_ohm_m2": 17.3, "resistivity_times_mean_free_path_along_worst_axis_1e-16_ohm_m2": 32.2}, "ground_state": {"method": "r²SCAN+rVV10", "program": "dft", "energy_above_hull_meV_per_atom": 9, "magnetic_order": "none"}, "notes_on_the_results": {"notes": ["The plasma frequency is 4.61 eV at 11° from c, 4.47 along b and 3.31 at 11° from the normal to the bc plane, with a root mean square of 4.17. On their own k-mesh, these sums have 0.35 states per eV and atom at the Fermi level.", "The resistivity times λ is 17.3 × 10⁻¹⁶ Ω m² along b, 17.5 at 7° from c and 32.2 at 7° from the normal to the bc plane, with a harmonic mean of 20.5."]}, "run_times": {"this_property": ["r²SCAN+rVV10 single point with band energies, 8 runs (6 atoms, 320 k-points): from 11 s (bands at 152 k-points) to 24 s (bands at 1,651 k-points) on 16 vCPUs (AMD EPYC), summing to 2.3 min.", "BoltzTraP2, band interpolation and Boltzmann transport, 3 runs (6 atoms, 6 bands): from 13 s (152 irreducible k-points) to 19 s (1,180 irreducible k-points) on 4 vCPUs (AMD EPYC), summing to 46 s.", "BoltzTraP2, band interpolation and Boltzmann transport (6 atoms, 6 bands, 3,302 irreducible k-points): 49 s on 32 vCPUs (AMD EPYC).", "Together these used 66 vCPU-minutes."]}}